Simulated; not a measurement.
{"formula": "ScPt2", "space_group": "C2/m", "property": "orbital make-up of the electronic states", "method": {"name": "r²SCAN, with Löwdin's projections of the states", "program": "our DFT code", "known_error": "In our tests on 61 crystals, our DFT code and VASP agreed within 0.05 eV on a centre and 1 point on a share nine times in ten, but another choice of orbitals often changes a share by 10 to 60% of itself, and typically moves a centre by 0.1 eV, or by 0.3 for an early metal's d and 0.7 for a metal's p."}, "notes": ["Our DFT code projects the states on free atoms' orbitals, made orthogonal by Löwdin's method, and our own script averages over energy, so counts and shares are approximate.", "A shell's centre is the mean energy of the middle 80% of its filled states, over all its element's atoms, and its marks are the means around their 10% and 90% points. Its count includes its share of the bonds, so a formally empty shell has one too.", "Energies are from the Fermi level, and states are counted down to −12 eV, or −17 for Sc 3d. A shell may have gaps between its marks, so its centre is a mean and needn't be a level. Weight in a distant band can pull a mark far out, and the centre too.", "Densities of states are of both spins, and are converged to about 5%, except beside narrow peaks and in dips. Those at the Fermi level are averaged over about 0.1 eV, so beside a steep edge they take in its tail.", "The rest of the states lies in shells that aren't named, such as most elements' outer s, or in no orbital, as between the atoms. Most metals' empty p shells aren't projected on, so their neighbours' counts and shares take in part of that weight.", "The d shell of Sc is wide enough to take in part of the neighbours' states, so its weight in the filled states and at the Fermi level can be too high.", "These states are calculated without spin–orbit coupling, which would split Pt 5d."], "structure": {"cell": {"a": 8.987, "b": 4.08, "c": 5.584, "beta": 105.59}, "sites": [["Sc", "4i", 0.3539, 0, 0.1971], ["Pt", "2a", 0, 0, 0], ["Pt", "2c", 0, 0, 0.5], ["Pt", "4i", 0.3239, 0, 0.6848]], "relaxed_in": "r²SCAN", "starting_structure": "a calculated one from the Alexandria database"}, "values": {"filled_shells": {"Sc 3d": {"electrons_per_atom": 1.8, "centre_eV": -3.13, "lower_mark_eV": -5.6, "upper_mark_eV": -0.6}, "Pt 5d": {"electrons_per_atom": 9.0, "centre_eV": -3.47, "lower_mark_eV": -5.4, "upper_mark_eV": -1.5}}, "states_at_the_fermi_level_per_eV_per_atom": 0.43, "mean_states_per_eV_per_atom_in_ranges_from_the_fermi_level": {"−1.5 to 0 eV": 0.59, "−0.3 to 0 eV": 0.41, "0 to 0.3 eV": 0.37, "0 to 1.5 eV": 0.47}, "shares_at_the_fermi_level_percent": {"Pt 5d": 36, "Sc 3d": 35, "the rest": 28}, "states_at_the_fermi_level_per_eV_per_atom_of_its_element": {"Sc 3d": 0.46, "Pt 5d": 0.24}}, "ground_state": {"method": "r²SCAN", "program": "our DFT code", "energy_above_hull_meV_per_atom": 38, "magnetic_order": "none"}, "notes_on_the_results": {"notes": ["Within 1.5 eV of the Fermi level the density of states, per eV and atom and averaged over about 0.1 eV, is highest (0.88) at +1.45 eV. Within 1.5 eV of the Fermi level it is lowest (0.26) at +0.40 eV.", "The remaining notes are on the crystal's structure and ground state.", "The crystal lies 38 meV per atom above another structure of this formula, one from Alexandria in space group I4_1/amd."]}, "run_times": {"this_property": ["Our DFT code, r²SCAN single point with density of states (6 atoms, 700 k-points, 3,888-point k-mesh for the density of states): 43 s on 16 vCPUs (Intel Xeon)."]}}